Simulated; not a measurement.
{"formula": "HfPtZn11", "space_group": "C2/m", "property": "orbital make-up of the electronic states", "method": {"name": "r²SCAN, with Löwdin's projections of the states", "program": "our DFT code", "known_error": "In our tests on 61 crystals, our DFT code and VASP agreed within 0.05 eV on a centre and 1 point on a share nine times in ten, but another choice of orbitals often changes a share by 10 to 60% of itself, and typically moves a centre by 0.1 eV, or by 0.3 for an early metal's d and 0.7 for a metal's p."}, "notes": ["Our DFT code projects the states on free atoms' orbitals, made orthogonal by Löwdin's method, and our own script averages over energy, so counts and shares are approximate.", "A shell's centre is the mean energy of the middle 80% of its filled states, over all its element's atoms, and its marks are the means around their 10% and 90% points. Its count includes its share of the bonds, so a formally empty shell has one too.", "In our tests against measurement (in arXiv:1505.05245 and arXiv:2007.11150), r²SCAN put the d states of Zn and Cd 1.6 to 3.2 eV too high.", "Energies are from the Fermi level, and states are counted down to −12 eV, or −17 for Hf 5d and Zn 3d. A shell may have gaps between its marks, so its centre is a mean and needn't be a level. Weight in a distant band can pull a mark far out, and the centre too.", "Densities of states are of both spins, and are converged to about 5%, except beside narrow peaks and in dips. Those at the Fermi level are averaged over about 0.1 eV, so beside a steep edge they take in its tail.", "These states are calculated without spin–orbit coupling, which would split Hf 5d and Pt 5d."], "caution": "Some of these results are doubtful; see the notes after them.", "structure": {"cell": {"a": 5.067, "b": 12.303, "c": 6.61, "beta": 112.1}, "sites": [["Hf", "2a", 0, 0, 0], ["Pt", "2c", 0, 0, 0.5], ["Zn", "2d", 0, 0.5, 0.5], ["Zn", "4e", 0.25, 0.25, 0], ["Zn", "8j", 0.0977, 0.3942, 0.208], ["Zn", "8j", 0.1679, 0.1752, 0.3502]], "relaxed_in": "r²SCAN", "starting_structure": "a calculated one from the Alexandria database"}, "values": {"filled_shells": {"Hf 5d": {"electrons_per_atom": 3.8, "centre_eV": -2.04, "lower_mark_eV": -6.6, "upper_mark_eV": -0.3}, "Pt 5d": {"electrons_per_atom": 9.3, "centre_eV": -3.91, "lower_mark_eV": -6.6, "upper_mark_eV": -2.0}, "Zn 3d": {"electrons_per_atom": 10.0, "centre_eV": -7.78, "lower_mark_eV": -8.6, "upper_mark_eV": -7.2}}, "states_at_the_fermi_level_per_eV_per_atom": 0.26, "mean_states_per_eV_per_atom_in_ranges_from_the_fermi_level": {"−1.5 to 0 eV": 0.35, "−0.3 to 0 eV": 0.33, "0 to 0.3 eV": 0.23, "0 to 1.5 eV": 0.23}, "shares_at_the_fermi_level_percent": {"Hf 5d": 31, "Pt 5d": 7, "Zn 3d": 3, "the rest": 60}, "states_at_the_fermi_level_per_eV_per_atom_of_its_element": {"Hf 5d": 1.05, "Pt 5d": 0.25, "Zn 3d": 0.008}}, "ground_state": {"method": "r²SCAN", "program": "our DFT code", "energy_above_hull_meV_per_atom": 39, "magnetic_order": "none"}, "notes_on_the_results": {"notes": ["Within 1.5 eV of the Fermi level the density of states, per eV and atom and averaged over about 0.1 eV, is highest (0.41) at the lower end of that range. Within 1.5 eV of the Fermi level it is lowest (0.17) at +1.30 eV.", "The rest of the states lies in shells that aren't named, such as most elements' outer s, or in no orbital, as between the atoms. At the Fermi level it is so large that the named shells are a poor description. Most metals' empty p shells aren't projected on, so their neighbours' counts and shares take in part of that weight."]}, "run_times": {"this_property": ["Our DFT code, r²SCAN single point with density of states (13 atoms, 384 k-points, 2,475-point k-mesh for the density of states): 65 s on 16 vCPUs (AMD EPYC)."]}}